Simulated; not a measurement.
{"formula": "Y2WCrC3", "space_group": "Cm", "property": "magnetic ordering temperature, exchange couplings and magnons", "method": {"name": "r²SCAN linear response, with a classical Monte Carlo", "program": "The DFT code and UppASD 6.0.2"}, "notes": ["The spins are turned slightly, with all the electrons free to relax, and the energy is mapped on E = −Σ J e·e over pairs of unit vectors, so a positive J favours parallel spins.", "The Curie–Weiss temperature is much rougher than an ordering temperature, and can have the wrong sign where couplings compete.", "A coupling's neighbours are the number of such pairs that an atom of its first site has, on average.", "The values leave out spin–orbit coupling.", "The remaining notes are on the crystal's structure and ground state.", "r²SCAN puts the magnetic metals Cr, Fe and Co too low in energy beside many of their compounds, so one that has been made can seem unstable, most of all where that element is among its competing phases.", "r²SCAN can give a metal moments that are too large, or that the real one lacks, and can choose the wrong order."], "caution": "Some of these results are doubtful; see the notes after them.", "values": {"curie_temperature_K": 177, "mean_field_temperature_K": 244, "curie_weiss_temperature_K": 244, "model_keeps_the_order": true, "magnon_bandwidth_meV": 203, "spin_wave_stiffness_meV_Å2": 440, "exchange_stiffness_pJ_per_m": 1.6, "mean_spins_with_what_they_induce_μB": {"Cr": 0.93}, "chief_couplings": [{"pair": "Cr–Cr", "distance_Å": 3.4, "neighbours": 2, "J_meV": 14.6}, {"pair": "Cr–Cr", "distance_Å": 5.62, "neighbours": 2, "J_meV": 2.2}, {"pair": "Cr–Cr", "distance_Å": 5.71, "neighbours": 4, "J_meV": 3.3}, {"pair": "Cr–Cr", "distance_Å": 6.79, "neighbours": 2, "J_meV": 2.0}, {"pair": "Cr–Cr", "distance_Å": 6.85, "neighbours": 4, "J_meV": 2.9}, {"pair": "Cr–Cr", "distance_Å": 7.46, "neighbours": 4, "J_meV": 1.2}]}, "structure": {"cell": {"a": 10.912, "b": 3.397, "c": 5.625, "beta": 106.48}, "sites": [["Y", "2a", 0, 0, 0], ["Y", "2a", 0.2162, 0, 0.64], ["W", "2a", 0.4524, 0, 0.4389], ["Cr", "2a", 0.7608, 0, 0.2056], ["C", "2a", 0.3191, 0, 0.0892], ["C", "2a", 0.6092, 0, 0.3172], ["C", "2a", 0.8792, 0, 0.5588]], "relaxed_in": "r²SCAN", "starting_structure": "a calculated one from the Open Quantum Materials Database"}, "ground_state": {"method": "r²SCAN", "program": "dft", "energy_above_hull_meV_per_atom": 40, "magnetic_order": "ferromagnetic"}, "notes_on_the_results": {"notes": ["In this calculation it is a metal.", "All of one atom's couplings add up to: Cr +63.0 meV. The model fades them out between 12 and 24 Å, and each sum is of the faded ones, though the chief couplings are given whole.", "In the model this order is stable against every small turn, so no spiral, canting or other order lies lower.", "Moments this small change their size as they turn, which the model leaves out, so the temperatures may be wrong by a factor of two or more.", "The magnons are from linear spin-wave theory without anisotropy. Their stiffness is the geometric mean of three principal values that run from 140 to 1000 meV Å². The higher magnons would be broadened by the electrons' spin flips. The model holds these small moments at a fixed size, so its magnons may be far off.", "The response is on a k-mesh of 972 points, with a smearing of 0.1 eV.", "A metal's distant couplings converge slowly. In our test on 142 metals of up to 16 atoms, by the force theorem, a k-mesh 1.5 times as fine, with the couplings faded out by 36 Å, changed the mean-field temperature by a median 1%. It changed those stiffnesses and magnon speeds that we would give as values by a median 3%, and one in ten by over 14%, and it reversed the order's stability against small turns in 9 of the metals."]}, "run_times": {"this_property": ["r²SCAN single point (7 atoms, 144 k-points, spin-polarised, light settings): 10 s on 4 vCPUs (AMD EPYC).", "r²SCAN single point with exchange couplings (7 atoms, 972 k-points, spin-polarised): 7.0 min on 8 vCPUs (Intel Xeon).", "UppASD, classical Heisenberg Monte Carlo temperature scan with the model's ground state and spin waves (1 spin and 291 couplings per cell, supercells of some thousands of spins): 4.4 min on 2 vCPUs (Intel Xeon).", "Together these used 65 vCPU-minutes."]}}